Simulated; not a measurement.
{"formula": "Lu2O2ICl", "space_group": "C2/m", "property": "orbital make-up of the electronic states", "method": {"name": "r²SCAN+rVV10, with Löwdin's projections of the states", "program": "our DFT code", "known_error": "In our tests on 61 crystals, our DFT code and VASP agreed within 0.05 eV on a centre and 1 point on a share nine times in ten, but another choice of orbitals often changes a share by 10 to 60% of itself, and typically moves a centre by 0.1 eV, or by 0.3 for an early metal's d and 0.7 for a metal's p."}, "notes": ["Our DFT code projects the states on free atoms' orbitals, made orthogonal by Löwdin's method, and our own script averages over energy, so counts and shares are approximate.", "A shell's centre is the mean energy of the middle 80% of its filled states, over all its element's atoms, and its marks are the means around their 10% and 90% points. Its count includes its share of the bonds, so a formally empty shell has one too.", "What a shell has below the lowest energy that is counted, as in the 2s bands of N, O and F, is left out, so its count can be short.", "Energies are from the valence-band top, and states are counted down to −12 eV. A shell may have gaps between its marks, so its centre is a mean and needn't be a level. Weight in a distant band can pull a mark far out, and the centre too.", "The shares of the highest filled and the lowest empty state are means over any states that are degenerate with them. Those within 0.3 eV can differ, since a flatter band nearby can outweigh that state.", "The rest of the states lies in shells that aren't named, such as most elements' outer s, or in no orbital, as between the atoms. Most metals' empty p shells aren't projected on, so their neighbours' counts and shares take in part of that weight.", "The d shell of Lu is wide enough to take in part of the neighbours' states, so its weight in the filled states can be too high.", "r²SCAN puts Lu's filled 4f levels too high, so their centre is too shallow.", "These states are calculated without spin–orbit coupling, which would split I 5p and Lu 4f.", "The remaining notes are on the crystal's structure and ground state.", "The gap in r²SCAN+rVV10 is typically 20 to 30% too narrow, by our tests.", "With spin–orbit coupling a gap in r²SCAN+rVV10 is usually too narrow, so it needn't be nearer the real one than the gap without."], "values": {"filled_shells": {"Lu 5d": {"electrons_per_atom": 1.3, "centre_eV": -3.27, "lower_mark_eV": -5.9, "upper_mark_eV": -1.4}, "Lu 4f": {"electrons_per_atom": 14.0, "centre_eV": -2.83, "lower_mark_eV": -3.3, "upper_mark_eV": -2.4}, "O 2p": {"electrons_per_atom": 4.9, "centre_eV": -3.08, "lower_mark_eV": -4.5, "upper_mark_eV": -1.2}, "I 5p": {"electrons_per_atom": 5.3, "centre_eV": -1.24, "lower_mark_eV": -2.9, "upper_mark_eV": -0.4}, "Cl 3p": {"electrons_per_atom": 5.4, "centre_eV": -2.4, "lower_mark_eV": -3.3, "upper_mark_eV": -1.4}}, "shares_within_0.3_eV_of_the_valence_band_top_percent": {"I 5p": 86, "Lu 5d": 5, "O 2p": 5, "Cl 3p": 1, "Lu 4f": 1, "the rest": 1}, "shares_within_0.3_eV_of_the_conduction_band_bottom_percent": {"Lu 5d": 69, "O 2p": 4, "Cl 3p": 1, "I 5p": 1, "the rest": 25}, "shares_of_the_highest_filled_state_percent": {"I 5p": 87, "O 2p": 7, "Lu 5d": 4, "Lu 4f": 1, "the rest": 1}, "shares_of_the_lowest_empty_state_percent": {"Lu 5d": 70, "O 2p": 4, "Cl 3p": 1, "I 5p": 1, "the rest": 24}}, "structure": {"cell": {"a": 18.444, "b": 3.944, "c": 7.365, "beta": 94.53}, "sites": [["Lu", "4i", 0.1904, 0, 0.1113], ["Lu", "4i", 0.1936, 0, 0.6158], ["O", "4i", 0.2555, 0, 0.3717], ["O", "4i", 0.258, 0, 0.8814], ["I", "4i", 0.4112, 0, 0.6554], ["Cl", "4i", 0.0888, 0, 0.8389]], "relaxed_in": "r²SCAN+rVV10", "starting_structure": "a calculated one from the Open Quantum Materials Database"}, "ground_state": {"method": "r²SCAN+rVV10", "program": "our DFT code", "energy_above_hull_meV_per_atom": 27, "magnetic_order": "none"}, "run_times": {"this_property": ["Our DFT code, r²SCAN+rVV10 single point with density of states (12 atoms, 196 k-points, 1,800-point k-mesh for the density of states): 2.3 min on 16 vCPUs (Intel Xeon)."]}}